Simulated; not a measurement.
{"formula": "NaAs", "space_group": "P2_12_12_1", "property": "effective masses", "method": {"name": "r²SCAN without spin–orbit coupling or phonons, as the bare bands' conductivity masses, averaged over each edge's carriers at 300 K", "program": "The DFT code and BoltzTraP2 26.3.1", "known_error": "In our tests against HSE06 with spin–orbit coupling, r²SCAN's mean masses were 8% off for the electrons of 12 semiconductors and 13% off for the holes of nine, which were mostly too light."}, "notes": ["A carrier's mass is the harmonic mean over directions.", "The distance to the next band is the least at one k-point, among the states within 0.1 eV of the edge.", "Coordinates of k are in the reciprocal axes of the conventional cell."], "structure": {"cell": {"a": 5.906, "b": 6.24, "c": 10.468}, "sites": [["Na", "4a", 0.1133, 0.1003, 0.4225], ["Na", "4a", 0.1534, 0.3386, 0.7937], ["As", "4a", 0.1153, 0.5379, 0.5392], ["As", "4a", 0.1536, 0.1699, 0.1268]], "relaxed_in": "r²SCAN", "starting_structure": "a calculated one from the Materials Project"}, "values": {"electron_mass_mₑ": 0.39, "electron_masses_by_direction_mₑ": {"along a": 0.22, "along c": 0.47, "along b": 0.98}, "electron_density_of_states_mass_mₑ": 0.43, "effective_density_of_conduction_states_at_300_K_per_cm3": 7.1e+18, "conduction_bottom_at": "Γ", "distance_to_the_next_conduction_band_eV": 0.37, "hole_mass_mₑ": 0.84, "hole_masses_by_direction_mₑ": {"along a": 0.67, "along c": 0.8, "along b": 1.2}, "hole_density_of_states_mass_mₑ": 1.2, "effective_density_of_valence_states_at_300_K_per_cm3": 3.5e+19, "valence_top_at": "near k = (0, 0.2, 0)", "distance_to_the_next_valence_band_eV": 0.42}, "ground_state": {"method": "r²SCAN", "program": "dft", "energy_above_hull_meV_per_atom": 0, "magnetic_order": "none"}, "notes_on_the_results": {"notes": ["The remaining notes are on the crystal's structure and ground state.", "At its size, the gap in r²SCAN is typically 20 to 40% too narrow, by our tests, and can be under half the real one."]}, "run_times": {"this_property": ["r²SCAN single point with band energies, 6 runs (16 atoms, 72 k-points): from 12 s (bands at 36 k-points) to 86 s (bands at 320 k-points) on 16 vCPUs (AMD EPYC), summing to 3.6 min.", "r²SCAN single point with band energies (16 atoms, 72 k-points, bands at 1 k-point): 29 s on 4 vCPUs (AMD EPYC).", "BoltzTraP2, band interpolation and Boltzmann transport (16 atoms, 4 bands, 474 irreducible k-points): 8 s on 4 vCPUs (AMD EPYC).", "Together these used 60 vCPU-minutes."]}}